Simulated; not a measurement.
{"formula": "Ba3(AsO4)2", "space_group": "R-3m", "property": "Seebeck coefficient against doping and temperature", "of": {"carriers": "electrons"}, "method": {"name": "Boltzmann equation at a constant relaxation time, on HSE06's bands with spin–orbit coupling, as our own script fitted them to its levels and r²SCAN's", "program": "The DFT code and BoltzTraP2 26.3.1"}, "notes": ["BoltzTraP2 interpolated the bands from 74 k-points that symmetry leaves distinct, and misses further points near the edges by about 1 meV.", "Each mass is that of one parabolic band with as many electrons and the same conductivity or Seebeck coefficient.", "The values without an axis are for grains of all orientations side by side.", "While one sign of carrier conducts, the coefficient depends on how the relaxation time changes with energy, and not on its length. The second set of values has scattering in proportion to the density of states, which in doped crystals missed measurements by more, nearly always falling short, and sometimes had the wrong sign.", "The highest power factor is sought among the dopings of 10¹⁷ to 10²¹ per cm³ that give the coefficient the carriers' own sign, and leave the Fermi level within 0.5 eV of the gap.", "Doping only moves the Fermi level in the static crystal's bands, which is crude at 10²¹ per cm³. Phonon drag and polarons are left out, and whether the crystal can be so doped or so heated isn't calculated.", "The remaining notes are on the crystal's structure and ground state.", "The gap in r²SCAN is typically 20 to 30% too narrow, by our tests."], "caution": "Some of these results are doubtful; see the notes after them.", "structure": {"cell": {"a": 5.783, "c": 21.291}, "sites": [["Ba", "3a", 0, 0, 0], ["Ba", "6c", 0, 0, 0.2061], ["As", "6c", 0, 0, 0.4071], ["O", "6c", 0, 0, 0.3279], ["O", "18h", 0.1595, 0.8405, 0.5659]], "relaxed_in": "r²SCAN", "starting_structure": "a measured one from the Crystallography Open Database"}, "values": {"net_doping_per_cm3": [1e+18, 1e+19, 1e+20, 1e+21], "seebeck_coefficient_microvolt_per_K": {"300 K": [-378, -190, -58, null], "600 K": [-468, -274, -107, null], "900 K": [-522, -325, -146, null]}, "seebeck_coefficient_with_scattering_by_density_of_states_microvolt_per_K": {"300 K": [-330, -148, -35, null], "600 K": [-418, -226, -71, null], "900 K": [-470, -274, -101, null]}, "seebeck_coefficient_by_axis_microvolt_per_K": {"a": {"300 K": [-378, -189, -58, null], "600 K": [-468, -274, -108, null], "900 K": [-522, -326, -147, null]}, "c": {"300 K": [-378, -190, -58, null], "600 K": [-468, -274, -107, null], "900 K": [-520, -324, -143, null]}}, "conductivity_over_relaxation_time_1e18_per_ohm_m_s": {"300 K": [0.068, 0.67, 6.3, null], "600 K": [0.065, 0.65, 6.2, null], "900 K": [0.063, 0.63, 6.0, null]}, "conductivity_over_relaxation_time_by_axis_1e18_per_ohm_m_s": {"a": {"300 K": [0.065, 0.64, 6.0, null], "600 K": [0.062, 0.62, 5.9, null], "900 K": [0.06, 0.6, 5.7, null]}, "c": {"300 K": [0.075, 0.74, 6.9, null], "600 K": [0.072, 0.72, 6.8, null], "900 K": [0.069, 0.69, 6.5, null]}}, "fermi_level_above_the_conduction_band_bottom_eV": {"300 K": [-0.05, 0.02, 0.18, null], "600 K": [-0.15, -0.02, 0.17, null], "900 K": [-0.28, -0.09, 0.15, null]}, "conductivity_mass_in_electron_masses": {"300 K": [0.42, 0.42, 0.45, null], "600 K": [0.43, 0.43, 0.46, null], "900 K": [0.45, 0.45, 0.47, null]}, "seebeck_mass_in_electron_masses": {"300 K": [0.41, 0.41, 0.42, null], "600 K": [0.41, 0.41, 0.42, null], "900 K": [0.41, 0.42, 0.42, null]}, "highest_power_factor_over_relaxation_time_1e10_W_per_m_K2_s": {"300 K": 2.6, "600 K": 7.3, "900 K": 13}, "doping_at_that_power_factor_per_cm3": {"300 K": 2e+19, "600 K": 7e+19, "900 K": 1e+20}, "seebeck_coefficient_at_that_power_factor_microvolt_per_K": {"300 K": -137, "600 K": -130, "900 K": -143}, "gap_of_these_bands_eV": 6.27}, "ground_state": {"method": "r²SCAN", "program": "dft", "energy_above_hull_meV_per_atom": 0, "magnetic_order": "none"}, "notes_on_the_results": {"notes": ["The bands are r²SCAN's, corrected by a fit to HSE06's own levels at 35 k-points. Near the edges the fit misses a point that is left out of it by about 4 meV, on average.", "The bands have a gap of 6.27 eV, against a gap of 5.15 eV in r²SCAN with spin–orbit coupling.", "Within 0.3 eV of their bottom, the conduction bands have minima at Γ (one valley).", "A null Seebeck coefficient at one doping is where the Fermi level would lie over 0.5 eV beyond the gap, which wasn't calculated."], "on_the_method": {"known_error": "In our only tests with gaps over 1 eV in r²SCAN, on three oxides and TiCoSb, whose gaps reach 2.2 eV, it fell short of all 14 measured coefficients, typically by a third."}}, "run_times": {"this_property": ["r²SCAN+SOC single point with band energies, 5 runs (13 atoms, 4×4×4 k-mesh): from 8 s (bands at 3 k-points) to 20 s (bands at 64 k-points) on 16 vCPUs (AMD EPYC), summing to 62 s.", "Gaussian-process model of a hybrid's correction to the bands, 3 runs: 1 to 2 s each on 4 vCPUs (AMD EPYC), summing to 5 s.", "HSE06+SOC single point with band energies, 2 runs (13 atoms, 25 k-points, light settings): 99 s (bands at 18 k-points) and 2.0 min (bands at 12 k-points) on 16 vCPUs (AMD EPYC).", "BoltzTraP2, band interpolation and Boltzmann transport (13 atoms, 15 bands, 74 irreducible k-points): 6 s on 4 vCPUs (AMD EPYC).", "BoltzTraP2, band interpolation and search for valleys (13 atoms, 15 bands, 74 irreducible k-points): 3 s on 4 vCPUs (AMD EPYC).", "Together these used 76 vCPU-minutes."]}}